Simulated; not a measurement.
{"formula": "Bi2MgSe4", "space_group": "R-3m", "property": "Seebeck coefficient against doping and temperature", "of": {"carriers": "electrons"}, "method": {"name": "Boltzmann equation at a constant relaxation time, on r²SCAN's bands with spin–orbit coupling and without rVV10", "program": "The DFT code and BoltzTraP2 26.3.1", "known_error": "In our tests on 18 doped crystals with gaps under 1 eV in r²SCAN, it missed 76 measured coefficients by 24 μV/K in the median, and nine in ten by under 100. Our checks add no k-points between the lines that a note describes, so a value can occasionally be off by several times what they show, above all where many bands cross near an edge, as in a supercell."}, "notes": ["The undoped values hang on the gap, and the coefficient above all on the assumption that electrons and holes have the same relaxation time. At 300 K they hold only for a perfect crystal, since a real one's defects can outnumber so few carriers.", "Each mass is that of one parabolic band with as many electrons and the same conductivity or Seebeck coefficient. Those are of the electrons alone, and count the undoped crystal's own among them.", "The values without an axis are for grains of all orientations side by side.", "While one sign of carrier conducts, the coefficient depends on how the relaxation time changes with energy, and not on its length. The second set of values has scattering in proportion to the density of states, which in doped crystals missed measurements by more, nearly always falling short, and sometimes had the wrong sign.", "Doping only moves the Fermi level in the static crystal's bands, which is crude at 10²¹ per cm³. Phonon drag and polarons are left out, and whether the crystal can be so doped or so heated isn't calculated.", "The remaining notes are on the crystal's structure and ground state.", "The ground state's two gaps alone don't show whether spin–orbit coupling has inverted the bands.", "Without spin–orbit coupling, the gap in r²SCAN+rVV10 of a compound of Pb, Bi or Po can be far wider than the real one, as it is in PbTe and Bi₂Te₃.", "With spin–orbit coupling a gap in r²SCAN+rVV10 is usually too narrow, unless the bands are inverted, so it needn't be nearer the real one than the gap without."], "caution": "Some of these results are doubtful; see the notes after them.", "values": {"net_doping_per_cm3": [1e+18, 1e+19, 1e+20, 1e+21], "seebeck_coefficient_microvolt_per_K": {"300 K": [-290, -125, -37, null], "600 K": [-346, -210, -77, null], "900 K": [-155, -246, -124, null]}, "seebeck_coefficient_with_scattering_by_density_of_states_microvolt_per_K": {"300 K": [-227, -65, 3, null], "600 K": [-296, -132, -5, null], "900 K": [-207, -174, -30, null]}, "seebeck_coefficient_by_axis_microvolt_per_K": {"a": {"300 K": [-292, -127, -41, null], "600 K": [-360, -215, -81, null], "900 K": [-192, -255, -126, null]}, "c": {"300 K": [-275, -106, 44, null], "600 K": [-233, -164, 1, null], "900 K": [88, -143, -88, null]}}, "conductivity_over_relaxation_time_1e18_per_ohm_m_s": {"300 K": [0.14, 1.2, 6.8, null], "600 K": [0.12, 0.98, 6.0, null], "900 K": [0.34, 0.82, 5.2, null]}, "conductivity_over_relaxation_time_by_axis_1e18_per_ohm_m_s": {"a": {"300 K": [0.18, 1.6, 9.7, null], "600 K": [0.16, 1.3, 8.6, null], "900 K": [0.45, 1.1, 7.5, null]}, "c": {"300 K": [0.053, 0.42, 0.88, null], "600 K": [0.041, 0.28, 0.82, null], "900 K": [0.13, 0.21, 0.78, null]}}, "undoped_seebeck_coefficient_microvolt_per_K": {"300 K": -270, "600 K": -157, "900 K": -109}, "undoped_seebeck_coefficient_with_scattering_by_density_of_states_microvolt_per_K": {"300 K": -492, "600 K": -278, "900 K": -197}, "undoped_seebeck_coefficient_by_axis_microvolt_per_K": {"a": {"300 K": -379, "600 K": -219, "900 K": -151}, "c": {"300 K": 158, "600 K": 137, "900 K": 140}}, "undoped_conductivity_over_relaxation_time_1e18_per_ohm_m_s": {"300 K": 0.00046, "600 K": 0.052, "900 K": 0.32}, "undoped_conductivity_over_relaxation_time_by_axis_1e18_per_ohm_m_s": {"a": {"300 K": 0.00055, "600 K": 0.064, "900 K": 0.41}, "c": {"300 K": 0.00028, "600 K": 0.027, "900 K": 0.14}}, "undoped_carriers_of_each_sign_per_cm3": {"300 K": 2200000000000000.0, "600 K": 3.4e+17, "900 K": 2.8e+18}, "fermi_level_above_the_conduction_band_bottom_eV": {"300 K": [-0.02, 0.07, 0.24, null], "600 K": [-0.1, 0.02, 0.22, null], "900 K": [-0.14, -0.04, 0.19, null]}, "conductivity_mass_in_electron_masses": {"300 K": [0.2, 0.23, 0.42, null], "600 K": [0.27, 0.29, 0.47, null], "900 K": [0.36, 0.38, 0.54, null]}, "seebeck_mass_in_electron_masses": {"300 K": [0.2, 0.22, 0.27, null], "600 K": [0.23, 0.24, 0.29, null], "900 K": [0.28, 0.28, 0.34, null]}, "highest_power_factor_over_relaxation_time_1e10_W_per_m_K2_s": {"300 K": 2.6, "600 K": 8.6, "900 K": 16}, "doping_at_that_power_factor_per_cm3": {"300 K": 6e+20, "600 K": 7e+20, "900 K": 7e+20}, "seebeck_coefficient_at_that_power_factor_microvolt_per_K": {"300 K": -40, "600 K": -70, "900 K": -91}, "with_a_coefficient_of_at_least_100_microvolt_per_K": {"highest_power_factor_over_relaxation_time_1e10_W_per_m_K2_s": {"300 K": 1.9, "600 K": 4.8, "900 K": 8.2}, "doping_at_that_power_factor_per_cm3": {"300 K": 9e+18, "600 K": 3e+19, "900 K": 2e+20}, "seebeck_coefficient_at_that_power_factor_microvolt_per_K": {"300 K": -129, "600 K": -148, "900 K": -101}}, "gap_of_these_bands_eV": 0.38}, "structure": {"cell": {"a": 4.072, "c": 39.001}, "sites": [["Mg", "3a", 0, 0, 0], ["Bi", "6c", 0, 0, 0.4226], ["Se", "6c", 0, 0, 0.1296], ["Se", "6c", 0, 0, 0.2958]], "relaxed_in": "r²SCAN+rVV10", "starting_structure": "a guess, made by putting other elements into a known structure and scaling its cell"}, "ground_state": {"method": "r²SCAN+rVV10", "program": "dft", "energy_above_hull_meV_per_atom": 12, "magnetic_order": "none"}, "notes_on_the_results": {"notes": ["The undoped crystal's own electrons and holes change the coefficient by 10 μV/K or more up to 10¹⁸ per cm³ at 600 K and up to 10¹⁹ at 900 K, and the second set's often at heavier doping and lower temperature too. Those values hang on the gap, and on giving electrons and holes the same relaxation time. r²SCAN usually makes a gap too narrow. HSE06 gives these bands a gap of 0.51 eV.", "The bands have a gap of 0.38 eV, against a gap of 1.04 eV without spin–orbit coupling.", "The sums count the calculated bands' states within 1.2 eV of the band edges, with BoltzTraP2's limit on the Fermi function's argument (fd._FD_XMAX) set to 60. For the second set, our script finds the mean squared velocity at each energy in bins of 0.005 meV, on up to eight randomly shifted k-meshes.", "BoltzTraP2 interpolated the bands from 574 k-points that symmetry leaves distinct, and misses further points near the edges by about 1 meV. The crystal's lattice planes lie up to 13.0 Å apart, so each k-point near a band edge was put on a line of 16 across the zone, at right angles to those planes. As a check, the sums were repeated with lines of half as many, and with a Fourier series that is smoother from one line to the next, each time with other random shifts. That changes the given tables of Seebeck coefficients and conductivities by 2% or less, with a coefficient's size taken as at least 86 μV/K and at most 500.", "A null Seebeck coefficient at one doping is where the Fermi level would lie over 0.5 eV beyond the gap, which wasn't calculated.", "The highest power factor is sought among the dopings of 10¹⁷ to 10²¹ per cm³ that give the coefficient the carriers' own sign, and leave the Fermi level within 0.5 eV of the gap. At 300, 600 and 900 K it is still rising at one of those limits. At 300, 600 and 900 K its coefficient is under 100 μV/K in size, so the carriers' own conduction of heat would leave a poor thermoelectric."]}, "run_times": {"this_property": ["r²SCAN single point, 2 runs (7 atoms): 7 s (64 k-points) and 13 s (256 k-points) on 4 vCPUs (AMD EPYC).", "r²SCAN single point with band energies, 2 runs (7 atoms, 64 k-points): 6 s (bands at 3 k-points) and 12 s (bands at 48 k-points) on 4 vCPUs (AMD EPYC).", "r²SCAN+SOC single point with band energies, 3 runs (7 atoms, 64 k-points): from 7 s (bands at 18 k-points) to 24 s (bands at 43 k-points) on 16 vCPUs, summing to 43 s.", "r²SCAN+SOC single point with band energies (7 atoms, 64 k-points, bands at 12 k-points): 16 s on 4 vCPUs (Intel Xeon).", "r²SCAN+SOC single point with band energies, 3 runs (7 atoms, 64 k-points, bands at 167 k-points): 2.3 to 3.4 min each on 4 vCPUs (Intel Xeon), summing to 8.5 min.", "BoltzTraP2, band interpolation and Boltzmann transport, 3 runs (7 atoms, 5 bands): from 20 s to 26 s (both of those: 574 irreducible k-points) on 4 vCPUs (Intel Xeon), summing to 68 s.", "Together these used 54 vCPU-minutes."]}}